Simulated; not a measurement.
{"formula": "LiTl3V2Cl9", "space_group": "C2/m", "property": "refractive index and optical absorption", "method": {"name": "r²SCAN+U by independent particles, moved to HSE06's gap, without excitons, local fields, phonons or spin–orbit coupling", "program": "dft", "known_error": "We have no test on magnets, and in our tests on 54 other crystals with direct gaps over 1.2 eV, it missed the refractive index measured below the gap by 3% on average."}, "notes": ["HSE06 can hold up moments and open a false gap in a compound that is really a metal, as many with one d electron or a mixed valence are.", "The onsets share the error of HSE06's gap. In our tests on 44 magnetic insulators of 3d metals, HSE06 missed the measured gap, mostly an edge of absorption, by 0.7 eV on average, and was usually too wide.", "The remaining notes are on the crystal's structure and ground state.", "In our tests on five chlorides and bromides, the gap in r²SCAN with a U was up to 1.5 eV too narrow.", "r²SCAN+U can choose the wrong magnetic order, or give one to a crystal that really has none.", "With a U, an order of the d orbitals can distort a crystal far more than it really does."], "caution": "Some of these results are doubtful; see the notes after them.", "values": {"refractive_index_at_long_wavelengths": 2.64, "electronic_permittivity": 6.97, "refractive_index_at_589_nm": 2.01, "refractive_index_at_589_nm_by_polarisation": {"at 38° from a": 1.81, "along b": 2.09, "at 38° from c": 2.1}, "birefringence_at_long_wavelengths": 1.541, "birefringence_at_589_nm": 0.293, "abbe_number": null, "onset_of_direct_absorption_at_1_per_μm_eV": 0.69, "onset_above_band_gap_eV": 0.05, "onset_of_direct_absorption_at_10_per_μm_eV": 0.69, "direct_absorption_at_589_nm_per_μm": 0, "efficiency_of_an_ideal_solar_cell_0.5_μm_thick_by_direct_absorption_percent": 6.3}, "structure": {"cell": {"a": 12.031, "b": 7.026, "c": 8.573, "beta": 90.64}, "sites": [["Li", "2a", 0, 0, 0], ["Tl", "2c", 0, 0, 0.5], ["Tl", "4i", 0.3319, 0, 0.8537], ["V", "4i", 0.3348, 0, 0.3319], ["Cl", "2d", 0, 0.5, 0.5], ["Cl", "4f", 0.25, 0.25, 0.5], ["Cl", "4i", 0.1701, 0, 0.1748], ["Cl", "8j", 0.0853, 0.2554, 0.8274]], "relaxed_in": "r²SCAN+U (U = 1 eV on V)", "starting_structure": "a calculated one from the Alexandria database"}, "ground_state": {"method": "r²SCAN+U", "program": "dft", "energy_above_hull_meV_per_atom": 27, "magnetic_order": "antiferromagnetic"}, "notes_on_the_results": {"notes": ["Every transition is moved up by 0.49 eV, which makes the least direct gap 0.69 eV, as in HSE06. The band gap in HSE06 is 0.65 eV, and without phonons nothing is absorbed between the two.", "The transition across r²SCAN+U's least direct gap is weak: its Kane energy 2|p|²/m is 0.05 eV, as a mean over polarisations. No transition at that point up to 3.0 eV higher has a mean Kane energy of 1 eV. But absorption is strong just above that gap, so the transition across the least direct gap doesn't describe the edge.", "Some polarisation reaches 1 per μm at 0.69 eV, but from 1.17 to 2.32 eV none does, and only at 2.45 eV do they all. The first polarisation lies at 41° from a and the last along b, 90° apart. In between, the strongest absorption falls back to 0.00 per μm, at 1.68 eV.", "Up to 8 eV, the mean ε₂, smoothed by 0.1 eV, has peaks of 0.67 at 2.8 eV and 7.0 at 6.4 eV.", "The mean index rises by 0.1658 from 656 to 486 nm, for an Abbe number of 6.1, which doesn't count, since the crystal absorbs at or near those wavelengths.", "Sunlight (AM1.5G) offers 61.1 mA/cm² above the band gap of 0.65 eV, of which a film 500 nm thick on a mirror, with no reflection at its front, absorbs 20.0. With only the radiative loss of a perfect absorber with that gap, a film's efficiency would be 6.3%. That is as uncertain as the absorption near the edge.", "The shift exceeds the gap that it corrects, so the strength of the absorption near the edge is uncertain. Where that absorption is strong, the index is uncertain too, even at long wavelengths. In a magnet one shift for all transitions is crude, and those within an ion's own shell, which colour many such crystals, are missing. If p, d or f levels of Tl form a band edge, spin–orbit coupling mixes them, which can brighten a weak or forbidden transition, though not one that parity forbids, and can shrink the spread between polarisations.", "A weaker band lies below the main absorption, and the onset at 1 per μm may be either's.", "The remaining notes are on the crystal's structure and ground state.", "The crystal's relaxation began in space group P-3m1 with 15 atoms in the primitive cell, and didn't keep that symmetry.", "Against the structure on which the magnetic orders were first compared, the lowest one's relaxation strains the crystal by up to 1.3%.", "The ground state's band edges weren't searched for again with spin–orbit coupling, so its gap with that may be too wide."]}, "run_times": {"this_property": ["HSE06 single point with band energies, 3 runs (30 atoms, 12 k-points, spin-polarised): from 83 s (bands at 6 k-points) to 2.9 min (bands at 10 k-points) on 32 vCPUs (Intel Xeon), summing to 5.9 min.", "PBEsol+U single point, 2 runs (30 atoms, 4 k-points, spin-polarised): 15 to 16 s each on 4 vCPUs (Intel Xeon).", "PBEsol+U search for the lowest filling of the orbitals (30 atoms, 4 k-points, spin-polarised, light settings): 23 min on 4 vCPUs (Intel Xeon).", "r²SCAN+U single point with independent-particle optics (30 atoms, 144 k-points, 153 empty bands, k·p interpolation between the k-points, spin-polarised): 98 min on 32 vCPUs (Intel Xeon).", "r²SCAN+U single point with independent-particle optics (30 atoms, 144 k-points, 1 k-point for the optics, 58 empty bands, spin-polarised): 3.4 min on 16 vCPUs (Intel Xeon).", "Together these used 58 vCPU-hours."]}}